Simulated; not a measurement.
{"formula": "K3AgSn3Se8", "space_group": "P4/nbm", "property": "Mössbauer parameters", "of": {"nucleus": "119Sn"}, "method": {"name": "r²SCAN+rVV10", "program": "dft", "known_error": "In our tests its isomer shifts missed 27 measured ones by 0.12 mm/s on average, and its splittings were typically a quarter off, and too large for tin(II)."}, "notes": ["The parameters are for atoms at rest. Velocities are for the γ ray of 23.87 keV. The splitting has the sign of eQVzz, for the excited level's tabulated quadrupole moment Q of −132 mb (Stone, IAEA, INDC(NDS)-0833, 2021). A site's number counts its element's sites in the structure's order.", "The isomer shift is against CaSnO₃ or SnO₂, from the density at the nucleus by a straight line that is fitted to the measured shifts of 27 sites. How well it ranks similar crystals hasn't been tested.", "Spin–orbit coupling is left out, which can move the gradients at and beside Sn. In our tests it moved some heavy elements' by next to nothing, and Bi's in Bi₂Se₃ by over half.", "Where the asymmetry is near 1, the signs and Vzz's axis say little.", "The remaining notes are on the crystal's structure and ground state.", "r²SCAN+rVV10 puts Cu's and Ag's filled d levels too high, so such a compound's gap is typically 0.6 to 1.1 eV too narrow, and can close."], "values": {"sites": {"Sn1": {"isomer_shift_mm_per_s": 1.65, "quadrupole_splitting_mm_per_s": 0.39, "Vzz_1e21_V_per_m2": -4.73, "asymmetry": 0, "Vzz_axis": "along c"}, "Sn2": {"isomer_shift_mm_per_s": 1.62, "quadrupole_splitting_mm_per_s": -1.23, "Vzz_1e21_V_per_m2": 13.0, "asymmetry": 0.94, "Vzz_axis": "at right angles to c"}}, "mean_isomer_shift_mm_per_s": 1.63}, "structure": {"origin_choice": 2, "cell": {"a": 8.066, "c": 13.462}, "sites": [["K", "2a", 0.25, 0.25, 0], ["K", "4g", 0.25, 0.25, 0.2707], ["Ag", "2c", 0.75, 0.25, 0], ["Sn", "2d", 0.75, 0.25, 0.5], ["Sn", "4h", 0.75, 0.25, 0.2397], ["Se", "8m", 0.0682, 0.9318, 0.1365], ["Se", "8m", 0.0826, 0.9174, 0.6252]], "relaxed_in": "r²SCAN+rVV10", "starting_structure": "a calculated one from the Materials Project"}, "ground_state": {"method": "r²SCAN+rVV10", "program": "dft", "energy_above_hull_meV_per_atom": 1, "magnetic_order": "none"}, "notes_on_the_results": {"notes": ["By Löwdin's projections, Sn1's valence shell holds 1.28 s and 2.03 p electrons, of which the p orbital along the axis of Vzz holds 0.67 electrons, and the two across it 0.68 each on average; Sn2's valence shell holds 1.26 s and 2.07 p electrons, of which the p orbital along the axis of Vzz holds 0.66 electrons, and the two across it 0.71 each on average. These counts move charge from anions to cations, so they compare only between sites with like neighbours, and to about 0.03 electron. In our tests an imbalance of under 0.2 electron followed the gradient poorly. In a few test crystals an s electron was worth about +3.6 mm/s of shift, and a p electron −0.4."]}, "run_times": {"this_property": ["r²SCAN+rVV10 single point with electric field gradients (30 atoms, 75 k-points): 27 s on 16 vCPUs (AMD EPYC).", "r²SCAN+rVV10 single point (30 atoms, 75 k-points): 54 s on 16 vCPUs (AMD EPYC).", "Together these used 22 vCPU-minutes."]}}